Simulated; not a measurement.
{"fragment": "dmpd", "formula": "C7H11", "abbreviations": {"dmpd": "2,4-dimethylpentadienyl, C7H11"}, "face": "Ru(10-11)", "about": "Part of a network of reactions for the thermal atomic layer deposition of Ru on itself. The slab was cut from the crystal at rev-vdW-DF2's lattice (a = 2.711, c = 4.276 Å), and is 6.5 Å thick, with its lowest 50% of atoms held. In rev-vdW-DF2 its surface energy is 10% above that of the lowest face that was tried, (0001). In rev-vdW-DF2's tests of this slab with Cl, CO and an adatom, a finer k-mesh than the energies' moved an energy of adsorption by up to 0.02 eV (1.0%), a wider cell (where the site was the same) by 0.008 eV (0.4%), and more held layers by 0.09 eV (4.8%), where the percentages are of those energies' mean size.", "method": "Plane-wave PAW DFT. rev-vdW-DF2 made the structures and vibrations, from starts that learned potentials proposed, and r²SCAN+rVV10, optB88-vdW and RPBE are single points on those structures. optB88-vdW is close kin to rev-vdW-DF2, so their agreement shows little, and RPBE has no dispersion, so it binds large fragments too weakly. A star marks what is adsorbed. Each fragment is alone in its cell on a clean face, where a film that grows is crowded and rough. Energies are electronic, with no zero-point energy unless they say so. The slab is Ru56, with its lowest 28 atoms held, in a cell of 0.93 nm² by 25 Å, with a dipole correction. Its k-mesh is 2×2 shifted for structures and 3×3 for energies, which are extrapolated from a Gaussian smearing of 0.2 eV. Each energy had a search for lower electronic states. rev-vdW-DF2's also tested for a magnet, and the other methods have spin only where it found one. Free molecules and solids were relaxed in rev-vdW-DF2 too, in cells and meshes of their own, and each method has one cutoff for them and the slab. Atoms count as bonded within 1.22 times the sum of their covalent radii plus 0.1 Å, and hollows of different stacking aren't told apart. Wavenumbers are with the slab held still, so by the reduced mass the stretch of a bond to one of its atoms is too low, by up to about half where that atom is much the lighter.", "search": "The learned potential PET-MAD relaxed 112 starts, which were made by docking it at random sites. It then tried 96 changes to the lowest. Another learned potential relaxed 144 more starts. DFT relaxed 5 of the proposed structures.", "known_errors": ["Against 9 binding energies of H, O and small molecules on Ru, Rh and Ir, derived from measurements, the mean absolute error was 0.33 eV (29% of the mean size) in rev-vdW-DF2, 0.49 (43%) in r²SCAN+rVV10, 0.33 (29%) in optB88-vdW and 0.29 (25%) in RPBE. In rev-vdW-DF2, all of them were too strong. RPBE's error is mostly that of NH₃ and two alkanes, which it binds too weakly or not at all. In rev-vdW-DF2, 7 differences between them of over 0.2 eV (0.61 on average) were 25% off, and 100% had the right sign. So rev-vdW-DF2 missed our pass mark (0.2 eV and 25%, with differences under 50% off and 85% right in sign). Trends between faces are barely tested. No measured case had a halogen, a precursor or a large ligand, or was on Mo or a compound.", "A random 75 early fragments were searched again, about three times as hard and from another seed. In rev-vdW-DF2 that found a state over 0.1 eV lower (3% of a mean formation energy) in 6 of them, by at most 0.8 eV. The larger ones among them had had about 50 to 65 starts on PET-MAD, where later ones have 112."], "first_starts_that_became_something_else_on_PET-MAD": {"CH3C(CH)CHC(CH2)CH3* + H*": 2, "CH3C(CH2)CC(CH2)CH3* + H*": 2}, "formation_energy_eV": {"reaction": "7 CH4(g) → dmpd* + 8.5 H2(g)", "rev-vdW-DF2": 3.7, "r²SCAN+rVV10": 4.08, "optB88-vdW": 3.89, "RPBE": 6.64, "range": "2.94 eV, 64% of their mean size (0.38 eV without RPBE)", "signs": "agree"}, "in_rev-vdW-DF2": {"bonded": "C to 2 Ru (×3); H to 1 Ru (×3); C to 1 Ru (×2)", "bonds_to_the_slab_Å": {"C1–Ru(s)": [2.23, 2.33], "H2–Ru(s)": [1.98], "C4–Ru(s)": [2.14], "C9–Ru(s)": [2.21, 2.37], "H10–Ru(s)": [1.92], "C11–Ru(s)": [2.48], "C12–Ru(s)": [2.13, 2.43], "H14–Ru(s)": [2.0]}, "own_bonds_Å": {"C1–H2": 1.14, "C1–C4": 1.45, "C4–C5": 1.51, "C4–C9": 1.48, "C9–H10": 1.17, "C9–C11": 1.46, "C11–C12": 1.46, "C12–H14": 1.15, "C11–C15": 1.51}, "bader_charge_e": -0.64, "bader_charges_e": {"C1": -0.23, "C4": -0.07, "C5": 0.03, "C9": -0.2, "C11": -0.07, "C12": -0.23, "C15": 0.04}, "work_function_eV": {"clean": 5.2, "with_it": 4.03}, "d_band_centre_of_the_bonded_atoms_when_clean_eV": -1.38, "largest_move_of_a_slab_atom_Å": 0.15, "wavenumbers_cm-1": "103 107 121 160 164 184 226 231 264 310 342 376 440 449 491 525 563 645 697 739 845 926 954 961 990 996 1002 1060 1067 1092 1159 1189 1241 1279 1319 1347 1351 1364 1372 1414 1421 1425 1431 2226 2460 2494 2890 2906 2948 2991 3002 3009 3026 3051", "poses_and_their_eV_above_it_on_the_structures_mesh": [["C to 2 Ru (×3); H to 1 Ru (×3); C to 1 Ru (×2)", 0.0], ["C to 2 Ru (×3); C to 1 Ru (×2)", 0.07], ["C to 2 Ru (×2); C to 1 Ru (×3)", 0.15], ["C to 2 Ru; C to 1 Ru (×3); C to 3 Ru; H to 1 Ru", 0.2], ["C to 3 Ru; H to 1 Ru; C to 1 Ru (×3); C to 2 Ru", 0.22]], "structure_Å": "C1 0.00 0.00 1.88; H2 -0.52 1.02 1.94; H3 0.94 0.02 2.44; C4 -0.84 -1.17 2.08; C5 -0.42 -2.22 3.08; H6 0.68 -2.29 3.15; H7 -0.81 -3.21 2.80; H8 -0.81 -1.97 4.08; C9 -2.24 -1.22 1.59; H10 -2.56 -2.35 1.61; C11 -3.41 -0.44 1.97; C12 -4.71 -1.08 1.84; H13 -5.50 -0.72 2.52; H14 -4.68 -2.22 1.95; C15 -3.27 0.70 2.95; H16 -4.20 1.30 2.99; H17 -2.45 1.39 2.70; H18 -3.08 0.29 3.96; Ru(s) -0.03 -1.33 0.10; Ru(s) -0.11 1.43 0.04; Ru(s) -2.33 -2.69 -0.26; Ru(s) -2.37 0.01 -0.24; Ru(s) -5.03 -2.68 0.03; Ru(s) -5.03 0.06 0.06"}, "run_times": ["a search for a fragment's poses with the learned potential PET-MAD (74 atoms): 509 s on 16 vCPUs (Intel Xeon).", "relaxations with a learned potential, and not DFT (74 atoms): 15 s on one shared H100.", "rev-vdW-DF2 relaxation of a slab, 6 runs (56 to 74 atoms): 27 to 174 s each on 16 vCPUs (AMD EPYC, Intel Xeon).", "rev-vdW-DF2 single point on a slab, with a search for lower electronic states, 3 runs (56 to 74 atoms): 19 to 386 s each on 16 vCPUs (AMD EPYC).", "r²SCAN+rVV10 single point on a slab, with a search for lower electronic states, 2 runs (56 to 74 atoms): 107 to 147 s each on 16 vCPUs (AMD EPYC).", "optB88-vdW single point on a slab, with a search for lower electronic states, 2 runs (56 to 74 atoms): 38 to 68 s each on 16 vCPUs (AMD EPYC, Intel Xeon).", "RPBE single point on a slab, with a search for lower electronic states, 2 runs (56 to 74 atoms): 29 to 30 s each on 16 vCPUs (AMD EPYC).", "rev-vdW-DF2 force constants of an adsorbate by finite differences in the DFT code, 3 runs (74 atoms): 415 to 732 s each on 16 vCPUs (AMD EPYC)."]}